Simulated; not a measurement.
{"material": "amorphous Al₃₇Sn₃₆Zn₂₇ oxide", "family": "amorphous oxide semiconductors", "design": {"base": "Zn", "second": "Sn", "second_percent": 36, "third": "Al", "third_percent": 37, "fourth": null, "fourth_percent": 0}, "nominal_atomic_percent": {"Al": 14.54, "O": 60.71, "Sn": 14.15, "Zn": 10.61}, "method": "One cell of this glass, which learned potentials quenched from the melt and DFT then relaxed. One cell's values scatter about the glass's. Springs kept the hot anions from pairing. So fast a quench leaves more disorder than a real glass has, and the composition may really crystallise or unmix. VASP then calculated the cells in r²SCAN+rVV10 at one k-point, without spin. A cell counts as relaxed if no force is over 0.15 eV/Å. A learned potential proposes how the ions follow a strain or a field, and directions in which it slides are pinned. That can leave one cell's modulus a fifth too high. The moduli are Voigt's averages, an upper bound. Neighbours are counted within 1.32 times the cation's usual distance to its three nearest anions, and their means are over the cations. The mean bond length averages each kind of bond's median. The formation energy is from the elements' crystals and molecules, whose runs had their own cutoff and k-meshes, with no correction. The electrons' responses are plain r²SCAN's. The spectrum is of independent electrons on a finer mesh, with the empty bands raised by HSE06's shift. Tauc's line is fitted where α is 30,000 to 200,000 per cm, and no gap is given where it ends well below the cells' lowest transitions. The index is at 633 nm, from ε∞ in a finite field, with that spectrum's dispersion.", "check_against_measurements": {"summary": "Against measurements on dense films and bulk glasses of oxides and oxynitrides, this method's mean error, and its root-mean-square error in a change, were: density 1% low and 5% (45 cases); Young's modulus 18% low and 21% (29 cases); index 1% high and 3% (34 cases); dielectric constant κ 3% low and 37% (76 cases); Tauc gap 13% low and 23% (31 cases, and 1 with no value). Over amorphous materials of all sorts, they were 1% high and 2% for 50 bond lengths, and 1% high and 13% for 53 coordination numbers. No formation energy or thermal conductivity was compared.", "properties": {"density": {"bar": "met", "least_change_taken_as_resolved": "12%"}, "Young's modulus": {"bar": "missed, with an error in a change of 21% (23% among films), against a bar of 11% and 64% for predicting no change", "least_change_taken_as_resolved": "26%"}, "refractive index": {"bar": "missed, with an error in a change of 4.1% among films, against a bar of 3.5% and 19% for predicting no change", "least_change_taken_as_resolved": "7%"}, "dielectric constant κ": {"bar": "missed, with an error in a change of 37% (45% among films), against a bar of 15% and 90% for predicting no change", "least_change_taken_as_resolved": "57%"}, "mean bond length": {"bar": "missed, with an error in a change of 2.7% among films, against a bar of 2% and 22% for predicting no change", "least_change_taken_as_resolved": "4%"}, "mean coordination number": {"bar": "missed, with an error in a change of 13% (15% among films), against a bar of 10% and 69% for predicting no change", "least_change_taken_as_resolved": "17%"}}}, "atoms_in_the_cell": {"Al": 14, "O": 60, "Sn": 14, "Zn": 11}, "density_g_per_cm3": 5.283, "youngs_modulus_gpa": 120.481, "mean_coordination": 4.974, "mean_bond_length_angstrom": 1.968, "formation_energy_ev_per_atom": -2.246, "static_dielectric_constant": 11.574, "refractive_index": 1.9, "bulk_modulus_gpa": 110.78, "shear_modulus_gpa": 45.68, "electronic_dielectric_constant": 3.498, "hse06_gap_between_levels_at_gamma_ev": 3.318, "failures": [], "structure_from_the_learned_potential": {"cubic_cell_side_angstrom": 10.559, "positions_angstrom": {"Al": [[5.553, 2.371, 7.74], [9.3, 7.646, 0.065], [1.091, 8.867, 0.847], [1.678, 8.515, 4.495], [0.014, 6.404, 2.161], [9.732, 4.193, 7.136], [3.286, 7.643, 1.623], [7.934, 5.752, 8.707], [5.375, 6.756, 3.339], [3.775, 2.169, 2.192], [6.265, 10.138, 8.547], [7.173, 5.668, 5.816], [0.508, 3.109, 2.376], [9.151, 3.282, 10.328]], "O": [[6.603, 6.091, 9.759], [7.795, 3.645, 0.873], [2.05, 2.288, 2.559], [8.989, 4.3, 8.825], [5.295, 3.391, 9.193], [0.669, 10.508, 1.406], [3.23, 9.928, 5.228], [2.826, 9.074, 0.37], [9.889, 6.014, 0.487], [6.81, 5.238, 7.418], [1.941, 1.866, 5.902], [0.749, 4.767, 7.304], [3.925, 1.574, 7.828], [1.598, 7.062, 1.215], [8.607, 8.774, 3.951], [0.665, 7.097, 3.83], [0.029, 7.89, 6.166], [2.861, 9.401, 7.864], [3.434, 4.232, 7.629], [5.29, 9.04, 9.614], [1.548, 7.01, 8.616], [4.961, 3.431, 1.667], [6.202, 0.745, 10.336], [2.567, 4.509, 10.399], [3.763, 6.176, 2.749], [5.261, 8.077, 4.647], [0.031, 2.968, 0.697], [3.3, 1.727, 0.277], [7.792, 8.519, 0.496], [4.42, 0.517, 2.129], [10.259, 1.966, 3.5], [4.139, 6.773, 0.181], [9.41, 2.538, 6.683], [2.725, 8.668, 3.031], [7.673, 7.405, 5.868], [9.014, 7.151, 8.801], [2.557, 7.448, 5.67], [6.765, 1.176, 7.803], [8.963, 5.94, 3.102], [10.543, 8.816, 9.973], [8.431, 0.276, 5.789], [5.509, 3.034, 6.137], [5.085, 8.319, 2.091], [8.355, 0.464, 1.98], [8.069, 9.827, 8.752], [0.764, 4.8, 2.623], [8.941, 1.601, 9.642], [8.93, 5.191, 5.846], [1.459, 1.866, 8.905], [2.783, 4.848, 5.252], [4.105, 6.86, 7.687], [7.539, 3.052, 3.821], [6.293, 5.511, 4.314], [10.079, 8.251, 1.759], [6.368, 6.179, 1.913], [4.143, 2.326, 4.003], [6.065, 0.079, 4.319], [5.873, 9.348, 6.968], [0.666, 9.976, 4.263], [0.127, 10.344, 7.605]], "Sn": [[4.105, 8.519, 6.44], [2.306, 5.877, 6.988], [9.418, 7.008, 4.812], [3.142, 2.994, 9.266], [9.815, 10.032, 2.849], [8.043, 0.026, 0.129], [0.001, 8.291, 8.056], [7.175, 9.321, 5.323], [4.418, 9.745, 3.543], [6.017, 7.567, 0.369], [8.867, 0.883, 7.674], [7.443, 4.65, 2.647], [3.541, 3.111, 5.74], [2.042, 0.602, 7.456]], "Zn": [[6.022, 2.054, 4.384], [1.244, 1.412, 0.326], [2.167, 5.562, 3.644], [5.169, 5.368, 8.479], [1.455, 1.197, 4.124], [6.135, 2.686, 0.307], [8.916, 2.105, 4.819], [3.304, 8.004, 9.302], [4.026, 4.994, 1.09], [1.138, 5.772, 10.224], [4.274, 10.484, 0.274]]}}, "structure_relaxed_by_dft": {"cubic_cell_side_angstrom": 10.534, "positions_angstrom": {"Al": [[5.573, 2.381, 7.702], [9.269, 7.63, 0.072], [1.07, 8.846, 0.862], [1.616, 8.458, 4.49], [10.528, 6.38, 2.159], [9.707, 4.183, 7.09], [3.261, 7.628, 1.642], [7.919, 5.738, 8.699], [5.333, 6.734, 3.354], [3.778, 2.174, 2.187], [6.262, 10.128, 8.541], [7.126, 5.622, 5.81], [0.49, 3.069, 2.364], [9.149, 3.279, 10.284]], "O": [[6.594, 6.092, 9.754], [7.789, 3.636, 0.851], [2.055, 2.298, 2.549], [8.984, 4.291, 8.787], [5.289, 3.378, 9.17], [0.654, 10.491, 1.418], [3.258, 9.984, 5.262], [2.802, 9.056, 0.396], [9.855, 5.996, 0.48], [6.795, 5.198, 7.424], [1.923, 1.911, 5.876], [0.736, 4.795, 7.202], [3.94, 1.573, 7.767], [1.578, 7.043, 1.227], [8.571, 8.747, 3.935], [0.64, 7.048, 3.827], [10.526, 7.874, 6.143], [2.862, 9.392, 7.872], [3.406, 4.224, 7.622], [5.274, 9.019, 9.595], [1.536, 6.996, 8.593], [4.988, 3.43, 1.684], [6.215, 0.725, 10.289], [2.57, 4.498, 10.37], [3.73, 6.156, 2.746], [5.226, 8.057, 4.654], [0.047, 2.952, 0.677], [3.321, 1.727, 0.28], [7.771, 8.511, 0.493], [4.407, 0.519, 2.123], [10.226, 1.885, 3.466], [4.122, 6.771, 0.188], [9.393, 2.528, 6.652], [2.703, 8.651, 3.061], [7.621, 7.368, 5.861], [8.988, 7.138, 8.776], [2.527, 7.477, 5.684], [6.778, 1.183, 7.771], [8.911, 5.924, 3.077], [10.506, 8.807, 9.957], [8.429, 0.251, 5.765], [5.529, 3.063, 6.105], [5.053, 8.302, 2.108], [8.307, 0.461, 1.975], [8.071, 9.794, 8.715], [0.721, 4.763, 2.628], [8.946, 1.602, 9.606], [8.884, 5.157, 5.806], [1.48, 1.84, 8.873], [2.863, 4.883, 5.239], [4.108, 6.85, 7.663], [7.53, 3.038, 3.798], [6.243, 5.482, 4.31], [10.043, 8.238, 1.768], [6.331, 6.173, 1.921], [4.131, 2.3, 4.002], [6.066, 0.074, 4.298], [5.866, 9.34, 6.966], [0.663, 9.948, 4.282], [0.151, 10.322, 7.576]], "Sn": [[4.097, 8.522, 6.443], [2.319, 5.881, 6.972], [9.359, 6.977, 4.796], [3.149, 2.977, 9.243], [9.781, 10.044, 2.87], [8.071, 0.027, 0.114], [10.527, 8.281, 8.035], [7.154, 9.288, 5.314], [4.395, 9.739, 3.549], [5.999, 7.565, 0.388], [8.867, 0.873, 7.64], [7.397, 4.628, 2.623], [3.554, 3.115, 5.73], [2.06, 0.605, 7.39]], "Zn": [[6.018, 2.037, 4.374], [1.25, 1.385, 0.305], [2.139, 5.498, 3.636], [5.155, 5.362, 8.485], [1.504, 1.172, 4.108], [6.137, 2.662, 0.296], [8.898, 2.094, 4.802], [3.284, 7.988, 9.294], [4.032, 4.982, 1.078], [1.14, 5.752, 10.198], [4.271, 10.447, 0.271]]}}, "run_times": ["melt and quench on the learned potential PET-MAD-S 1.6 (with VASP's single points, to correct its pressure), 6 runs (97 to 104 atoms): 2,392 to 3,412 s each on 16 vCPUs (AMD EPYC, Intel Xeon).", "r²SCAN+rVV10 relaxation in VASP, 6 runs (97 to 104 atoms): 571 to 1,361 s each on 16 vCPUs (AMD EPYC, Intel Xeon).", "r²SCAN response to a field in VASP, 4 runs (97 to 104 atoms): 1,137 to 2,482 s each on 16 vCPUs (AMD EPYC, Intel Xeon).", "r²SCAN+rVV10 force constants in VASP, 4 runs (97 to 104 atoms): 1,113 to 2,308 s each on 16 vCPUs (AMD EPYC, Intel Xeon).", "r²SCAN+rVV10 elastic constants in VASP, 6 runs (97 to 104 atoms): 1,361 to 3,163 s each on 16 vCPUs (AMD EPYC, Intel Xeon).", "HSE06 levels in VASP, 4 runs (97 to 104 atoms): 241 to 316 s each on 16 vCPUs (AMD EPYC, Intel Xeon).", "r²SCAN optical spectrum in VASP, 4 runs (97 to 104 atoms): 1,231 to 1,602 s each on 16 vCPUs (AMD EPYC, Intel Xeon)."]}